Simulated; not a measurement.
{"formula": "MnGa2Se4", "space_group": "I-4", "property": "infrared spectrum", "method": {"name": "r²SCAN, from the harmonic vibrations at Γ and the Born charges, with those charges from Berry phases, and with the electronic permittivity in PBEsol+U (U = 3.9 eV on Mn)", "program": "dft", "known_error": "In our tests of r²SCAN on 200 measured infrared and Raman lines of 41 crystals, half of the frequencies were within 1.6% and nine in ten within 7%, soft ones worst, but no intensity was compared with a measurement; none of those tests was on a magnet."}, "notes": ["By symmetry, the optical modes are 3A, seen in Raman spectra alone; and 5B + 5E, seen in both Raman and infrared spectra.", "The magnetic order has less symmetry than the atoms, and the modes are averaged over its domains, so any splitting that it causes is left out.", "The lines are at their harmonic, transverse frequencies. Stability away from Γ wasn't calculated. Intensities are areas, averaged over directions and for a mole of the formula as it's written. A relative one has the largest as 100, and is null where symmetry forbids the line. Brackets give the direction of the field that is absorbed. Only the main shares of the kinetic energy are given. A line with no motion named may still stretch bonds.", "The remaining notes are on the crystal's structure and ground state.", "r²SCAN can choose the wrong magnetic order, or give one to a crystal that really has none."], "caution": "Some of these results are doubtful; see the notes after them.", "structure": {"cell": {"a": 5.701, "c": 10.848}, "sites": [["Mn", "2a", 0, 0, 0], ["Ga", "2b", 0, 0, 0.5], ["Ga", "2c", 0, 0.5, 0.25], ["Se", "8g", 0.2346, 0.2466, 0.6335]], "relaxed_in": "r²SCAN", "starting_structure": "a measured one from the Crystallography Open Database"}, "values": {"infrared_active_lines": 10, "strongest_line_cm-1": 233, "its_intensity_km_per_mol": 487, "total_intensity_km_per_mol": 1347, "highest_polar_longitudinal_frequency_cm-1": 270, "lines": [{"frequency_cm-1": 76, "symmetry": "E (⊥ c)", "relative_intensity": 2, "raman_active": true, "kinetic_energy": "Se 69%, Mn 19%"}, {"frequency_cm-1": 92, "symmetry": "B (∥ c)", "relative_intensity": 1, "raman_active": true, "kinetic_energy": "Se 39%, Mn 34%, Ga 26%"}, {"frequency_cm-1": 103, "symmetry": "E (⊥ c)", "relative_intensity": 2, "raman_active": true, "kinetic_energy": "Se 50%, Ga 44%"}, {"frequency_cm-1": 119, "symmetry": "B (∥ c)", "relative_intensity": 9, "raman_active": true, "kinetic_energy": "Se 63%, Ga 35%"}, {"frequency_cm-1": 132, "symmetry": "A", "relative_intensity": null, "raman_active": true, "kinetic_energy": "Se 100%"}, {"frequency_cm-1": 178, "symmetry": "A", "relative_intensity": null, "raman_active": true, "kinetic_energy": "Se 100%"}, {"frequency_cm-1": 201, "symmetry": "A", "relative_intensity": null, "raman_active": true, "kinetic_energy": "Se 100%", "motion": "stretches Ga–Se"}, {"frequency_cm-1": 209, "symmetry": "E (⊥ c)", "relative_intensity": 37, "raman_active": true, "kinetic_energy": "Mn 63%, Se 32%", "motion": "stretches Mn–Se"}, {"frequency_cm-1": 221, "symmetry": "B (∥ c)", "relative_intensity": 62, "raman_active": true, "kinetic_energy": "Se 58%, Ga 34%", "motion": "stretches Ga–Se"}, {"frequency_cm-1": 224, "symmetry": "B (∥ c)", "relative_intensity": 2, "raman_active": true, "kinetic_energy": "Mn 45%, Se 34%, Ga 21%", "motion": "stretches Mn–Se"}, {"frequency_cm-1": 233, "symmetry": "E (⊥ c)", "relative_intensity": 100, "raman_active": true, "kinetic_energy": "Se 50%, Ga 49%", "motion": "stretches Ga–Se"}, {"frequency_cm-1": 245, "symmetry": "E (⊥ c)", "relative_intensity": 44, "raman_active": true, "kinetic_energy": "Ga 63%, Se 37%", "motion": "stretches Ga–Se"}, {"frequency_cm-1": 247, "symmetry": "B (∥ c)", "relative_intensity": 18, "raman_active": true, "kinetic_energy": "Ga 57%, Se 43%", "motion": "stretches Ga–Se"}]}, "ground_state": {"method": "r²SCAN", "program": "dft", "energy_above_hull_meV_per_atom": 0, "magnetic_order": "antiferromagnetic"}, "notes_on_the_results": {"notes": ["HSE06 gave no electronic permittivity. The response to a field didn't converge with the k-points of our usual mesh, and no finer one was run. So PBEsol stood in for HSE06, with a U of 3.9 eV on Mn. In our tests PBEsol+U's value was 8 to 34% above HSE06's in seven magnets, and 81% in one with a narrow gap, so it doesn't compare well with another crystal's in HSE06.", "The Born charges, as means over directions and each element's atoms, are 1.93 for Mn, 2.65 for Ga and −1.81 for Se.", "The remaining notes are on the crystal's structure and ground state.", "Without a U, the gap in r²SCAN of a compound with moments on an open d shell can be several times too narrow."]}, "run_times": {"this_property": ["r²SCAN finite-difference Γ-point phonons with their ground state (14 atoms, 60 k-points, spin-polarised): 20 min on 16 vCPUs (AMD EPYC).", "r²SCAN single point with Berry-phase polarisation, 43 runs (14 atoms, 75 k-points, spin-polarised): 97 s to 5.5 min each on 16 vCPUs, summing to 87 min.", "HSE06 single point (14 atoms, 18 k-points, spin-polarised): 4.1 min on 16 vCPUs (AMD EPYC).", "HSE06 DFPT permittivity and Born charges with their ground state (14 atoms, 18 k-points, spin-polarised): 15 min on 32 vCPUs (AMD EPYC).", "PBEsol+U single point (14 atoms, 32 k-points, spin-polarised): 76 s on 4 vCPUs (Intel Xeon).", "PBEsol+U single point (14 atoms, 126 k-points, spin-polarised): 33 s on 16 vCPUs (AMD EPYC).", "PBEsol+U single point with band energies, 2 runs (14 atoms, 126 k-points, spin-polarised): 43 s (bands at 29 k-points) and 79 s (bands at 134 k-points) on 16 vCPUs (AMD EPYC).", "PBEsol+U DFPT permittivity and Born charges with their ground state (14 atoms, 18 k-points, spin-polarised): 78 s on 16 vCPUs (AMD EPYC).", "PBEsol+U DFPT permittivity and Born charges with their ground state (14 atoms, 60 k-points, 480-point k-mesh for the field's response in a reduced basis, spin-polarised): 15 min on 32 vCPUs (Intel Xeon).", "Together these used 47 vCPU-hours."]}}